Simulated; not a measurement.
{"property": "segregation of a dopant, solute or vacancy to a planar fault", "host": "Au", "host_structure": "fcc", "fault": "intrinsic stacking fault on (1 1 1)", "guest": "V on a site of Au", "series": ["Guests on sites of Au at the intrinsic stacking fault on (1 1 1) in fcc Au"], "definition": "A segregation energy is that of the cell with the guest at a site, less that with it at the reference, 13.1 Å from the fault's middle. A negative one means that the fault binds the guest.", "method": "r²SCAN, with plane waves and PAW, in a fixed periodic cell of 132 sites, in which the faults lie 26 Å apart and the guest 10.1 Å from its images. The learned potential PET-MAD, which knows no charge, relaxed 15 starts, with the guest or its neighbours pushed off each site. r²SCAN relaxed every atom, from each ideal site, keeping each start's symmetry. The plane waves faded out smoothly about a cutoff of 420 eV, with Gaussian smearing of 0.2 eV, and energies are taken to zero width. It was relaxed on 4×4×1 k-points, and its energy is on 6×6×2. The DFT code's search for lower electronic states ran on each final structure, on the coarser mesh, and included magnetic ones. PBEsol and RPBE repeated the main sites as single points on r²SCAN's structures, at 360 and 360 eV. The structures were scaled by 0.990 for PBEsol and 1.018 for RPBE, which brings the pure host to that functional's own volume. There is no spin–orbit coupling, and no vibration or temperature. Neighbours are listed out to 3.56 Å, or to 1.22 times the nearest one's distance if that is more.", "known_errors": "No segregation energy has been checked directly. The changes that they imply in an intrinsic fault's energy missed their check against four measured alloys of Cu and Ag, with 5 to 10% of solute: all fell, as measured, but the median error was 75% (8 mJ/m²), and the three of Cu fell too far. Wider or longer cells, or denser k-meshes, moved the energies of ten substitutional solutes in nonmagnetic elemental metals by 0.005 eV (5%) on average, and at most by 0.02. Larger cells weren't tried in compounds. A search with three times the starts and no symmetry changed one of 13 cases drawn at random, none of them an interstitial, by over 0.01 eV. That was Ni in TiN, by 0.06, which can leave its site in several directions. A metal's expansion is an estimate, corrected by the finer mesh's stress and a guessed stiffness, and can differ by 0.05 Å from its relaxed structure's.", "doubts": ["Some of these results are doubtful; see the notes after them."], "segregation_energy_on_the_site_nearest_the_fault's_middle_eV": {"r2SCAN": 0.076, "PBEsol": 0.078, "RPBE": 0.056}, "agreement": "The methods agree on the sign. They span 0.022, or 31% of their mean size.", "lowest_site_near_the_fault": {"height_ang": -5.98, "segregation_energy_eV": {"r2SCAN": 0.003, "PBEsol": 0.004, "RPBE": 0.004}}, "sites": [{"height_ang": -1.2, "segregation_energy_eV": {"r2SCAN": 0.076, "PBEsol": 0.078, "RPBE": 0.056}, "r2SCAN": {"without_the_guest": {"stacking": "hexagonal", "neighbours_ang": "6 Au at 2.916, 3 Au at 2.925, 3 Au at 2.935", "bader_charge_e": 0.0}, "neighbours_ang": "6 Au at 2.876, 3 Au at 2.891, 3 Au at 2.897", "move_off_the_site_ang": 0.0, "bader_charge_e": 1.27, "moment_muB": 2.52}}, {"height_ang": -3.59, "segregation_energy_eV": {"r2SCAN": 0.01, "PBEsol": 0.026, "RPBE": 0.019}, "r2SCAN": {"without_the_guest": {"stacking": "cubic", "neighbours_ang": "9 Au at 2.916, 3 Au at 2.925", "bader_charge_e": 0.0}, "neighbours_ang": "12 Au at 2.881", "move_off_the_site_ang": 0.0, "bader_charge_e": 1.27, "moment_muB": 2.51, "segregation_on_the_coarser_mesh_eV": -0.003}}, {"height_ang": -5.98, "segregation_energy_eV": {"r2SCAN": 0.003, "PBEsol": 0.004, "RPBE": 0.004}, "r2SCAN": {"without_the_guest": {"stacking": "cubic", "neighbours_ang": "12 Au at 2.917", "bader_charge_e": 0.0}, "neighbours_ang": "6 Au at 2.875, 6 Au at 2.882", "move_off_the_site_ang": 0.0, "bader_charge_e": 1.26, "moment_muB": 2.52, "segregation_on_the_coarser_mesh_eV": -0.001}}, {"height_ang": -10.74, "segregation_energy_eV": {"r2SCAN": 0.001}, "r2SCAN": {"without_the_guest": {"stacking": "cubic", "neighbours_ang": "12 Au at 2.916", "bader_charge_e": 0.0}, "neighbours_ang": "6 Au at 2.876, 6 Au at 2.883", "move_off_the_site_ang": 0.0, "bader_charge_e": 1.26, "moment_muB": 2.53, "segregation_on_the_coarser_mesh_eV": 0.001}}, {"height_ang": -13.12, "role": "the reference", "stands_at_eV": 0.0, "r2SCAN": {"without_the_guest": {"stacking": "cubic", "neighbours_ang": "12 Au at 2.916", "bader_charge_e": 0.0}, "neighbours_ang": "6 Au at 2.877, 6 Au at 2.883", "move_off_the_site_ang": 0.0, "bader_charge_e": 1.26, "moment_muB": 2.53}}], "change_in_the_fault's_energy_for_each_percent_of_those_sites_mJ_per_m2": {"about": "It's an estimate for dilute guests spread at random, with no segregation. One part sums the energies on the 6 atomic planes of Au nearest the fault, and is uncertain by about 0.7, from the reference alone. The other is from the fault's own stress, as each per cent changes the lattice by −0.035%, taken as alike along all axes.", "r2SCAN": 3.3, "its_parts": {"from_the_sites": 3.8, "from_the_lattice": -0.6}}, "relaxation_volume_at_the_reference_from_the_cell's_pressure_r2SCAN_ang3": -1.8, "clean_fault_r2SCAN": {"energy_mJ_per_m2": 30.8, "expansion_along_the_normal_ang": 0.04, "volume_for_each_site_ang3": 17.57}, "perfect_crystal_r2SCAN": {"space_group": "Fm-3m (225)", "unstrained_cell_to_which_the_indices_refer": {"a_ang": 4.124, "b_ang": 4.124, "c_ang": 4.124, "alpha": 90.0, "beta": 90.0, "gamma": 90.0}, "bulk_modulus_at_fixed_shape_and_sites_GPa": 154}, "structures_r2SCAN": {"about": "The atoms are those nearest the guest, in Å from it, with z along the fault's normal.", "cell_ang": [[8.749, -5.051, 0.0], [0.0, 10.103, 0.0], [0.0, 0.0, 26.241]], "at_a_height_of_-1.2_ang": ["V 0.000 0.000 0.000", "Au 1.435 2.492 -0.001", "Au 2.876 -0.003 -0.001", "Au -1.441 -2.489 -0.001", "Au 1.441 -2.489 -0.001", "Au -2.876 -0.003 -0.001", "Au -1.435 2.492 -0.001", "Au 1.441 0.832 -2.364", "Au 0.000 -1.664 -2.364", "Au -1.441 0.832 -2.364", "Au 1.439 0.831 2.372", "Au 0.000 -1.662 2.372", "Au -1.439 0.831 2.372", "Au -2.924 -1.688 -2.394", "Au 2.924 -1.688 -2.394", "Au 0.000 3.377 -2.394", "Au -2.925 -1.689 2.409", "Au 2.925 -1.689 2.409", "Au 0.000 3.378 2.409", "Au 0.000 0.000 4.783", "Au 4.374 2.525 -0.001", "Au 0.000 -5.051 -0.001", "Au -4.374 2.525 -0.001", "Au -1.456 -0.841 -4.764", "Au 0.000 1.682 -4.764", "Au 1.456 -0.841 -4.764", "Au 2.915 3.366 -2.388", "Au 4.372 0.842 -2.388", "Au -1.457 -4.208 -2.388", "Au 1.457 -4.208 -2.388"], "at_the_reference": ["V 0.000 0.000 0.000", "Au 1.439 0.831 -2.348", "Au -1.439 -0.831 2.348", "Au 1.439 -0.831 2.348", "Au 0.000 -1.662 -2.348", "Au 0.000 1.662 2.348", "Au -1.439 0.831 -2.348", "Au 1.441 2.496 0.000", "Au 2.883 0.000 0.000", "Au -1.441 -2.496 0.000", "Au 1.441 -2.496 0.000", "Au -2.883 0.000 0.000", "Au -1.441 2.496 0.000", "Au 2.929 1.691 2.391", "Au -2.929 -1.691 -2.391", "Au 0.000 -3.382 2.391", "Au 2.929 -1.691 -2.391", "Au -2.929 1.691 2.391", "Au 0.000 3.382 -2.391", "Au -4.368 -0.838 2.374", "Au 2.910 3.364 -2.374", "Au -2.910 -3.364 2.374", "Au 4.368 0.838 -2.374", "Au -1.458 -4.202 -2.374", "Au 2.910 -3.364 2.374", "Au 1.458 -4.202 -2.374", "Au 4.368 -0.838 2.374", "Au -4.368 0.838 -2.374", "Au -1.458 4.202 2.374", "Au -2.910 3.364 -2.374"]}, "notes_on_the_results": {"doubts": ["In r²SCAN the DFT code warned of lowered_symmetry."]}, "run_times": ["r²SCAN relaxation of the perfect crystal, in the DFT code (1 atoms): 12 s on 8 vCPUs (AMD EPYC).", "r²SCAN relaxation of a fault, with single points of it and of the perfect crystal, in the DFT code (11 atoms): 203 s on 16 vCPUs (AMD EPYC).", "a search of a guest's sites and forms on the learned potential PET-MAD (132 atoms): 48 s on 16 vCPUs (AMD EPYC).", "r²SCAN runs of the wide cell without a guest, in the DFT code, 2 runs (132 atoms): 117 to 225 s each on 16 vCPUs (AMD EPYC, Intel Xeon 6975P-C).", "r²SCAN relaxation and single point of a guest at one site, in the DFT code, 4 runs (132 atoms): 881 to 1,992 s each on 16 vCPUs (AMD EPYC, AMD EPYC 9R45, Intel Xeon).", "r²SCAN relaxation and single point of a guest at one site, in the DFT code (132 atoms): 279 s on one H100.", "PBEsol search for the perfect crystal's volume, in the DFT code (1 atoms): 5 s on 8 vCPUs (AMD EPYC).", "PBEsol single points on r²SCAN's structures, in the DFT code, 4 runs (132 atoms): 716 to 1,411 s each on 16 vCPUs (AMD EPYC 9755, Intel Xeon).", "RPBE search for the perfect crystal's volume, in the DFT code (1 atoms): 5 s on 8 vCPUs (AMD EPYC).", "RPBE single points on r²SCAN's structures, in the DFT code, 4 runs (132 atoms): 460 to 1,490 s each on 16 vCPUs (AMD EPYC 9755, Intel Xeon, Intel Xeon 6975P-C)."]}